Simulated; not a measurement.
{"material": "amorphous Hf₅₂Lu₄₈ oxide", "family": "amorphous high-κ oxides", "design": {"base": "Hf", "second": "Lu", "second_percent": 48, "third": null, "third_percent": 0, "fourth": null, "fourth_percent": 0, "nitrogen": 0}, "nominal_atomic_percent": {"Hf": 18.84, "Lu": 17.39, "O": 63.77}, "method": "The learned potential PET-MAD-S 1.6 cooled 6 melts of about 101 atoms (starting temperature 4400 to 4500 K) at 97 to 99 K/ps, with its pressure corrected to DFT's, to 45% of their starting temperature, and then to 300 K in a few ps. r²SCAN+rVV10 then relaxed each glass's atoms and volume at 0 K. Springs kept the hot anions from pairing. So fast a quench leaves more disorder than a real glass has, and the composition may really crystallise or unmix. VASP then calculated the cells in r²SCAN+rVV10 at one k-point, without spin. A cell counts as relaxed if no force is over 0.15 eV/Å. A learned potential proposes how the ions follow a strain or a field, and directions in which it slides are pinned. That can leave one cell's modulus a fifth too high. The moduli are Voigt's averages, an upper bound. Neighbours are counted within 1.32 times the cation's usual distance to its three nearest anions, and their means are over the cations. The mean bond length averages each kind of bond's median. The formation energy is from the elements' crystals and molecules, whose runs had their own cutoff and k-meshes, with no correction. The electrons' responses are plain r²SCAN's. The spectrum is of independent electrons on a finer mesh, with the empty bands raised by HSE06's shift. Tauc's line is fitted where α is 30,000 to 200,000 per cm, and no gap is given where it ends well below the cells' lowest transitions. The index is at 633 nm, from ε∞ in a finite field, with that spectrum's dispersion.", "check_against_measurements": {"summary": "Against measurements on dense films and bulk glasses of oxides and oxynitrides, this method's mean error, and its root-mean-square error in a change, were: density 1% low and 5% (45 cases); Young's modulus 18% low and 21% (29 cases); index 1% high and 3% (34 cases); dielectric constant κ 3% low and 37% (76 cases); Tauc gap 13% low and 23% (31 cases, and 1 with no value). Over amorphous materials of all sorts, they were 1% high and 2% for 50 bond lengths, and 1% high and 13% for 53 coordination numbers. No formation energy or thermal conductivity was compared.", "properties": {"density": {"bar": "met", "least_change_taken_as_resolved": "12%"}, "Young's modulus": {"bar": "missed, with an error in a change of 21% (23% among films), against a bar of 11% and 64% for predicting no change", "least_change_taken_as_resolved": "26%"}, "refractive index": {"bar": "missed, with an error in a change of 4.1% among films, against a bar of 3.5% and 19% for predicting no change", "least_change_taken_as_resolved": "7%"}, "dielectric constant κ": {"bar": "missed, with an error in a change of 37% (45% among films), against a bar of 15% and 90% for predicting no change", "least_change_taken_as_resolved": "57%"}, "Tauc gap": {"bar": "missed, with an error in a change of 23%, against a bar of 9% and 39% for predicting no change", "least_change_taken_as_resolved": "26%"}, "mean bond length": {"bar": "missed, with an error in a change of 2.7% among films, against a bar of 2% and 22% for predicting no change", "least_change_taken_as_resolved": "4%"}, "mean coordination number": {"bar": "missed, with an error in a change of 13% (15% among films), against a bar of 10% and 69% for predicting no change", "least_change_taken_as_resolved": "17%"}}}, "density_g_per_cm3": {"mean": 9.336, "standard_error": 0.09, "cells": 6}, "youngs_modulus_gpa": {"mean": 140.149, "standard_error": 7.035, "cells": 6}, "refractive_index": {"mean": 2.033, "standard_error": 0.013, "cells": 4}, "static_dielectric_constant": {"mean": 16.603, "standard_error": 0.866, "cells": 4}, "tauc_gap_ev": {"mean": 5.464, "standard_error": 0.018, "cells": 4}, "mean_coordination": {"mean": 6.277, "standard_error": 0.058, "cells": 6}, "mean_bond_length_angstrom": {"mean": 2.169, "standard_error": 0.003, "cells": 6}, "formation_energy_ev_per_atom": {"mean": -3.759, "standard_error": 0.005, "cells": 6}, "reuss_lower_bound_on_youngs_modulus_gpa": 131.902, "neighbours": {"Hf": {"O": {"number": 6.184, "median_distance_angstrom": 2.095}}, "Lu": {"O": {"number": 6.377, "median_distance_angstrom": 2.246}}, "O": {"Hf": {"number": 1.822, "median_distance_angstrom": 2.095}, "Lu": {"number": 1.747, "median_distance_angstrom": 2.246}}}, "spectrum": {"note": "Near and below the gap it includes the defect states that so fast a quench leaves.", "photon_energy_ev": [4.5, 5.0, 5.5, 6.0, 6.5, 7.0, 7.5, 8.0, 8.5], "epsilon_2": [0.0, 0.0, 0.044, 0.359, 1.212, 2.494, 3.709, 4.484, 4.843]}, "notes_on_the_results": {"remarks": ["HSE06's highest filled and lowest empty levels at Γ, which may be a defect's, lie 5.26, 5.25, 5.33, 5.48 eV apart in the cells. It puts the six levels on each side of the gap 1.16 eV further apart, on average, than r²SCAN does.", "Tauc's line is fitted to the cells' mean r²SCAN spectrum of independent electrons, raised by that much, where α is 30,000 to 200,000 cm⁻¹. α first reaches 10,000 cm⁻¹ at 5.65 eV and 100,000 cm⁻¹ at 6.35 eV.", "The cells' own indices are 2.012, 2.010, 2.064, 2.045, and those cells' mean density is 9.383 g/cm³."]}, "run_times": ["melt and quench on the learned potential PET-MAD-S 1.6 (with VASP's single points, to correct its pressure), 6 runs (97 to 102 atoms): 7,637 to 10,119 s each on 4 vCPUs (AMD EPYC).", "r²SCAN+rVV10 relaxation in VASP, 6 runs (97 to 102 atoms): 1,238 to 6,608 s each on 16 vCPUs (AMD EPYC, Intel Xeon).", "r²SCAN response to a field in VASP, 4 runs (97 to 102 atoms): 4,229 to 5,695 s each on 16 vCPUs (AMD EPYC).", "r²SCAN+rVV10 force constants in VASP, 4 runs (97 to 102 atoms): 973 to 2,011 s each on 16 vCPUs (AMD EPYC, Intel Xeon).", "r²SCAN+rVV10 elastic constants in VASP, 6 runs (97 to 102 atoms): 1,584 to 3,689 s each on 16 vCPUs (AMD EPYC, Intel Xeon).", "HSE06 levels in VASP, 4 runs (97 to 102 atoms): 506 to 775 s each on 16 vCPUs (AMD EPYC).", "r²SCAN optical spectrum in VASP, 4 runs (97 to 102 atoms): 1,312 to 2,036 s each on 16 vCPUs (AMD EPYC, Intel Xeon)."]}